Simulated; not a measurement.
{"title": "On α-AlF₃(11-20), one Al atom takes 3 hfac in exchange for the surface's halide", "sort": "ligand exchange", "process": "A model of a step in thermal atomic layer etching. Materials and reagents are varied systematically, so this pair needn't be a known or workable etch.", "surface": "α-AlF₃(11-20). The reacting atom is one of the top Al atoms, chosen for its low coordination. It starts with 5 F as neighbours, of which 1 F is terminal.", "notation": "Each energy is that of its equation's right side less the left, so it's negative where energy is released. What isn't in square brackets is a gas. hfac is hexafluoroacetylacetonate.", "series": [{"series": "On fluorides and fluorinated surfaces, a metal atom takes 3 hfac in exchange for the surface's halide", "what_changes": "the surface", "here": "α-AlF₃(11-20)"}, {"series": "On surfaces of AlF₃, a metal atom takes 3 hfac in exchange for the surface's halide", "what_changes": "the face or the site", "here": "α-AlF₃(11-20)"}, {"series": "On α-AlF₃(11-20), one Al atom takes 3 of an anionic ligand in exchange for the surface's halide", "what_changes": "the ligand", "here": "hfac"}, {"series": "On α-AlF₃(11-20), one Al atom takes one hfac after another", "what_changes": "their number", "here": 3}, {"series": "On fluorides and fluorinated surfaces, a metal atom takes as many hfac as its valence", "what_changes": "the surface", "here": "α-AlF₃(11-20)"}], "method": {"slab": "The slab was cut from the crystal, at r²SCAN+rVV10's lattice, as a stoichiometric and nonpolar one whose ending the learned potential PET-MAD chose. Both its sides were relaxed in r²SCAN+rVV10 before its lowest atoms were held. For this record DFT relaxed all but the 20 held atoms of the slab's 128 (Al₃₂F₉₆), in a periodic cell of 11.85 by 12.49 Å at 69° (1.39 nm²) that is 30 Å high.", "dft": "Plane-wave PAW DFT in our DFT code, with a cutoff of 570 eV (around which the plane waves fade out), the Γ point alone, Gaussian smearing of 0.02 eV and a dipole correction. Each gas is one molecule in a box, at the same cutoff. Structures were converged on r²SCAN+rVV10's own forces, to 0.03 eV/Å unless a doubt says otherwise, by our optimiser, in which a learned potential only chooses the next point. Each energy is then a single point with a search for lower electronic states, magnetic ones included. The values in HSE06-D3(BJ), rev-vdW-DF2, RPBE and ωB97M-V are such single points on r²SCAN+rVV10's structures, and not those methods' own minima or saddles. RPBE has no dispersion term, so can put a state that dispersion binds, as it does a large adsorbed molecule, far too high.", "search": "Each changed surface was searched with the potential PET-MAD-S 1.6, learned from r²SCAN without spin, with D3(BJ) added, in 432 to 528 relaxations from random starts, short hot dynamics, ligands placed anew and hops of anions. Only forms in which every ligand is whole and bonded to the reacting atom, and no other metal atom has moved by over 1.6 Å, were counted. Those counts include a deeper search, from new starts and with more moves of anions, for the surface with 2 hfac on its Al atom and 2 F fewer, the surface with 3 hfac on its Al atom and 3 F fewer and the surface without its Al atom and 3 F. The vacancy was also searched without the limit on moves. Molecules' shapes and spins were searched with the learned potential OrbMol-v2. DFT relaxed the lowest one or few of each, and its own lowest is given. A lower form may exist.", "crystal": "The bulk crystal is AlF₃ in the space group R-3c, relaxed in r²SCAN+rVV10, with a 5×5×5 mesh of k-points."}, "known_errors": ["This sort missed our check against the temperatures at which chlorosilanes and TiCl₄ begin to etch fluoride powders, which tests only an order. Over 17 cases, the energy of an atom's whole removal from one flat face in r²SCAN+rVV10 put 28 of 38 like pairs (74%) in the measured order, where the mark was 75% and chance gives 50%. Those cases rest on seven slabs, and no other ligand or sort of surface was tested.", "A search with twice the effort and another seed led DFT to a form of one of the changed surfaces over 0.1 eV lower in 11 of 46 repeated cases (by up to 1.33 eV). Those repeats were made without any deeper search. On halides, slabs with 1.5 to 2.1 times the atoms changed 12 cases' energies by 0.076 eV on average (2.1% of their mean size), and by at most 0.22. VASP, on the same structures and where it found the same total moments, changed 26 cases' energies by 0.035 eV on average (1.3% of their mean size), and by at most 0.18. A finer k-mesh changed 24 cases' energies by 0.007 eV on average (0.2% of their mean size), and by at most 0.08.", "With two or more ligands on the atom, one search alone can miss a far lower form. ", "Molecules and crystals passed our check of the changes between like cases, against measured or tabulated enthalpies, which include the vibrations that these energies lack. r²SCAN+rVV10's mean errors, with their shares of the enthalpies' mean size, were 0.17 eV (5%) for 19 sublimations of halides, 0.10 eV (9%) for 13 gaseous dimers and adducts, 0.31 eV (33%) for 9 gas reactions that each exchange two to four F for Cl (half of it from InF₃ alone) and 0.33 eV (35%) for 4 reactions that form gaseous acetylacetonates. In the first two groups its values mostly lie above the enthalpies. On r²SCAN+rVV10's structures the four shares were 4, 8, 50 and 52% in HSE06-D3(BJ); 11, 10, 39 and 46% in rev-vdW-DF2; 43, 42, 41 and 53% in RPBE; 4, 5, 35 and 24% in ωB97M-V.", "Energies are electronic ones, extrapolated to no smearing, with no zero-point, thermal or entropy terms and no spin–orbit coupling. They hold for this slab and coverage, and the slab's size wasn't varied for this case.", "These are differences between minima. No barrier was calculated, nor any decomposition of the ligands, and each gas is the one written molecule, though some would condense or form larger ones."], "values": [{"quantity": "energy to take up the last ligand from its acid", "definition": "[the surface with 2 hfac on its Al atom and 2 F fewer] + Hhfac → [the surface with 3 hfac on its Al atom and 3 F fewer] + HF", "eV": {"r²SCAN+rVV10": 1.01, "HSE06-D3(BJ)": 1.59, "rev-vdW-DF2": 1.36, "RPBE": 3.22, "ωB97M-V": 0.97}, "agreement": "The 4 methods with dispersion agree on the sign, and span 0.62 eV, or 61% of r²SCAN+rVV10's value. RPBE, without dispersion, has the same sign as r²SCAN+rVV10."}, {"quantity": "energy for the atom to leave with its ligands", "definition": "[the surface with 3 hfac on its Al atom and 3 F fewer] → [the surface without its Al atom and 3 F] + Al(hfac)₃", "eV": {"r²SCAN+rVV10": 3.62, "HSE06-D3(BJ)": 2.36, "rev-vdW-DF2": 2.25, "RPBE": -2.41, "ωB97M-V": 3.42}, "agreement": "The 4 methods with dispersion agree on the sign, and span 1.37 eV, or 38% of r²SCAN+rVV10's value. RPBE, without dispersion, has the opposite sign to r²SCAN+rVV10."}, {"quantity": "energy for the atom to leave as its plain halide", "definition": "[the starting surface] → [the surface without its Al atom and 3 F] + AlF₃", "eV": {"r²SCAN+rVV10": 4.28, "HSE06-D3(BJ)": 3.91, "rev-vdW-DF2": 3.52, "RPBE": 2.24, "ωB97M-V": 4.06}, "agreement": "The 4 methods with dispersion agree on the sign, and span 0.76 eV, or 18% of r²SCAN+rVV10's value. RPBE, without dispersion, has the same sign as r²SCAN+rVV10."}, {"quantity": "energy of the whole removal from this site", "definition": "[the starting surface] + 3 Hhfac → [the surface without its Al atom and 3 F] + Al(hfac)₃ + 3 HF", "eV": {"r²SCAN+rVV10": 2.73, "HSE06-D3(BJ)": 2.44, "rev-vdW-DF2": 2.3, "RPBE": 1.78, "ωB97M-V": 2.47}, "agreement": "The 4 methods with dispersion agree on the sign, and span 0.43 eV, or 16% of r²SCAN+rVV10's value. RPBE, without dispersion, has the same sign as r²SCAN+rVV10."}, {"quantity": "energy of the vacancy's healing", "definition": "[the surface without its Al atom and 3 F] → [the surface without its Al atom and 3 F, with its other metal atoms free to change sites]", "eV": {"HSE06-D3(BJ)": -0.85, "rev-vdW-DF2": -0.84, "RPBE": -0.67, "ωB97M-V": -0.92}}, {"quantity": "energy of the whole removal from the bulk crystal", "definition": "[one Al atom's share of the bulk crystal] + 3 Hhfac → Al(hfac)₃ + 3 HF", "eV": {"r²SCAN+rVV10": 1.88, "HSE06-D3(BJ)": 1.67, "rev-vdW-DF2": 1.61, "RPBE": 1.35, "ωB97M-V": 1.67}, "agreement": "The 4 methods with dispersion agree on the sign, and span 0.27 eV, or 14% of r²SCAN+rVV10's value. RPBE, without dispersion, has the same sign as r²SCAN+rVV10."}], "notes": ["In the search for the surface with 2 hfac on its Al atom and 2 F fewer, the learned potential met a form 0.68 eV below its own lowest, in which a ligand was no longer bonded to the reacting atom, and which DFT didn't calculate. That form was passed over, so the state may be metastable.", "In the search for the surface with 3 hfac on its Al atom and 3 F fewer, the learned potential met a form 2.35 eV below its own lowest, in which a ligand was no longer bonded to the reacting atom, and which DFT didn't calculate. That form was passed over, so the state may be metastable.", "The energies of leaving and removal are to the vacancy at the atom's own site. Adding the energy of healing gives them once its neighbours have moved."], "states": {"about": "All of these are r²SCAN+rVV10's, unless a key names another method. An atom's number is its place in the cell, and a bonded neighbour is any atom within about 1.3 times the sum of the covalent radii. A slab's gap and edges are those of the whole thin slab at its k-points, surface states and underside included, so they aren't the material's own. Where a molecule has no bound empty level, its LUMO is a state of its box. The dipole is the whole cell's, and is positive where its positive end is on top. Numbers differ from state to state. Positions are those of the reacting atom, its ligands and their bonded neighbours, or of the atoms around a vacancy, with the vacuum along +z.", "each": [{"state": "the starting surface", "formula": "Al₃₂F₉₆", "bonded_neighbours_Å": {"Al32": "F117 1.64, F90 1.76, F87 1.79, F86 1.81, F102 1.83"}, "bonds_that_tie_it_to_the_surface_Å": {"Al32": [1.76, 1.79, 1.81, 1.83]}, "bader_charges_e": {"Al32": 2.65}, "gap_eV": {"r²SCAN+rVV10": 7.12, "HSE06-D3(BJ)": 8.54}, "band_edges_from_the_vacuum_eV": {"r²SCAN+rVV10": {"highest_filled": -10.54, "lowest_empty": -3.43}, "HSE06-D3(BJ)": {"highest_filled": -11.74, "lowest_empty": -3.2}}, "dipole_e_Å": 0.0, "positions_Å": "Al32 2.21 5.83 14.37; F86 1.20 7.26 14.83; F87 0.74 5.15 13.60; F90 2.78 6.72 12.96; F102 3.07 4.34 13.75; F117 3.17 5.92 15.69"}, {"state": "the surface with 2 hfac on its Al atom and 2 F fewer", "formula": "Al₃₂C₁₀H₂O₄F₁₀₆", "other_starts_relaxed_by_dft_lie_higher_by_eV": [0.0], "bonded_neighbours_Å": {"Al32": "O153 1.81, O139 1.83, F102 1.82, F87 1.83, F86 1.83, F90 1.84"}, "bonds_that_tie_it_to_the_surface_Å": {"Al32": [1.82, 1.83, 1.83, 1.84]}, "ligands'_bonds_to_metal_atoms_Å": ["hfac: O127–Al24 1.81, O139–Al32 1.83", "hfac: O141–Al24 1.83, O153–Al32 1.81"], "rise_from_its_starting_place_Å": 0.16, "bader_charges_e": {"Al32": 2.66, "O127": -1.35, "O139": -1.34, "O141": -1.34, "O153": -1.35, "sum over the ligands": -1.75}, "gap_eV": {"r²SCAN+rVV10": 3.08, "HSE06-D3(BJ)": 3.92}, "dipole_e_Å": 0.9}, {"state": "the surface with 3 hfac on its Al atom and 3 F fewer", "formula": "Al₃₂C₁₅H₃O₆F₁₁₁", "other_starts_relaxed_by_dft_lie_higher_by_eV": [0.85, 0.85, 1.16, 1.27], "bonded_neighbours_Å": {"Al32": "F114 1.81, F86 1.83, F89 1.86, O126 1.83, O166 1.93, O140 2.02"}, "bonds_that_tie_it_to_the_surface_Å": {"Al32": [1.81, 1.83, 1.86]}, "ligands'_bonds_to_metal_atoms_Å": ["hfac: O126–Al32 1.83, O138–Al24 1.84", "hfac: O140–Al30 2.03, O140–Al32 2.02, O152–Al30 1.90", "hfac: O154–Al24 1.84, O166–Al32 1.93"], "rise_from_its_starting_place_Å": 0.35, "bader_charges_e": {"Al32": 2.65, "O126": -1.34, "O138": -1.34, "O140": -1.38, "O152": -1.26, "O154": -1.34, "O166": -1.32, "sum over the ligands": -2.63}, "gap_eV": {"r²SCAN+rVV10": 2.92, "HSE06-D3(BJ)": 3.79}, "band_edges_from_the_vacuum_eV": {"r²SCAN+rVV10": {"highest_filled": -7.56, "lowest_empty": -4.64}, "HSE06-D3(BJ)": {"highest_filled": -8.06, "lowest_empty": -4.27}}, "dipole_e_Å": 1.33, "positions_Å": "Al24 3.98 2.92 14.46; Al30 0.08 8.85 14.36; Al32 2.13 5.79 14.72; F86 0.80 5.18 13.63; F89 2.73 6.74 13.23; F114 3.06 4.40 14.01; O126 3.48 6.59 15.67; C127 4.12 6.65 16.76; C128 4.14 8.04 17.43; F129 3.86 7.96 18.74; F130 3.25 8.86 16.86; F131 5.35 8.60 17.32; C132 4.91 5.70 17.37; C133 5.20 4.44 16.85; C134 6.33 3.61 17.49; F135 5.78 2.78 18.40; F136 7.23 4.37 18.12; F137 6.95 2.88 16.57; O138 4.58 3.87 15.92; H139 5.47 6.02 18.24; O140 0.77 7.18 15.27; C141 0.09 7.15 16.41; C142 -0.88 5.98 16.63; F143 -2.14 6.42 16.52; F144 -0.76 5.44 17.84; F145 -0.69 5.03 15.71; C146 0.08 8.16 17.33; C147 0.61 9.42 17.00; C148 0.83 10.46 18.11; F149 1.61 9.92 19.07; F150 -0.35 10.77 18.66; F151 1.41 11.55 17.65; O152 0.88 9.76 15.83; H153 -0.43 8.01 18.27; O154 2.54 2.25 15.39; C155 2.38 1.95 16.61; C156 2.83 0.54 17.05; F157 2.93 -0.28 16.00; F158 4.06 0.66 17.59; F159 2.03 0.00 17.96; C160 1.99 2.81 17.60; C161 1.85 4.19 17.43; C162 1.86 4.94 18.79; F163 3.03 4.70 19.42; F164 0.89 4.51 19.60; F165 1.75 6.26 18.63; O166 1.77 4.85 16.36; H167 1.93 2.43 18.61"}, {"state": "Hhfac", "formula": "C₅H₂O₂F₆", "bonded_neighbours_Å": {"H1": "O14 1.01"}, "bader_charges_e": {"H1": 0.65, "O14": -1.16}}, {"state": "HF", "formula": "HF", "bonded_neighbours_Å": {"H1": "F2 0.92"}, "bader_charges_e": {"H1": 0.72, "F2": -0.72}}, {"state": "the surface without its Al atom and 3 F", "formula": "Al₃₁F₉₃", "other_starts_relaxed_by_dft_lie_higher_by_eV": [0.06, 0.1, 0.26, 0.53], "bonded_neighbours_Å": {"F113": "Al21 1.68", "F85": "Al16 1.67", "Al21": "F113 1.68, F88 1.82, F90 1.83, F87 1.83, F101 1.85, F89 1.87", "Al30": "F112 1.61, F73 1.71, F83 1.71, F108 1.75", "Al24": "F116 1.61, F106 1.71, F98 1.71, F104 1.71"}, "gap_eV": {"r²SCAN+rVV10": 6.67, "HSE06-D3(BJ)": 8.06}, "dipole_e_Å": 0.44, "positions_Å": "Al21 15.94 7.26 12.10; Al24 15.96 2.72 14.42; Al30 12.26 8.63 14.19; F85 12.39 5.20 13.55; F113 14.55 6.82 12.94"}, {"state": "Al(hfac)₃", "formula": "AlC₁₅H₃O₆F₁₈", "bonded_neighbours_Å": {"Al1": "O16 1.88, O28 1.88, O14 1.88, O42 1.88, O2 1.88, O30 1.88"}, "bader_charges_e": {"Al1": 2.62, "O2": -1.29, "O14": -1.29, "O16": -1.29, "O28": -1.29, "O30": -1.29, "O42": -1.29}, "homo_lumo_gap_eV": {"r²SCAN+rVV10": 3.22, "HSE06-D3(BJ)": 4.06}, "positions_Å": "Al1 10.57 10.66 10.75; O2 9.05 9.56 10.57; C3 8.79 8.75 9.65; C4 7.54 7.91 9.91; F5 7.70 7.19 11.03; F6 6.48 8.70 10.07; F7 7.28 7.05 8.91; C8 9.52 8.56 8.48; C9 10.66 9.33 8.25; C10 11.44 9.17 6.94; F11 11.50 10.34 6.30; F12 12.69 8.77 7.20; F13 10.88 8.27 6.12; O14 11.14 10.20 9.03; H15 9.20 7.84 7.75; O16 9.60 12.11 10.07; C17 9.97 13.31 9.95; C18 8.89 14.23 9.38; F19 8.50 13.79 8.17; F20 7.82 14.23 10.18; F21 9.31 15.49 9.25; C22 11.22 13.82 10.28; C23 12.20 12.97 10.76; C24 13.59 13.53 11.11; F25 13.89 13.26 12.38; F26 14.52 12.95 10.33; F27 13.67 14.85 10.93; O28 12.09 11.73 10.96; H29 11.43 14.87 10.14; O30 11.52 9.18 11.43; C31 11.49 8.72 12.61; C32 12.27 7.41 12.77; F33 12.21 6.93 14.01; F34 13.56 7.60 12.45; F35 11.77 6.48 11.94; C36 10.84 9.28 13.70; C37 10.14 10.47 13.55; C38 9.48 11.13 14.76; F39 9.65 10.42 15.88; F40 8.16 11.26 14.55; F41 9.99 12.35 14.96; O42 10.00 11.13 12.48; H43 10.89 8.80 14.67"}, {"state": "AlF₃", "formula": "AlF₃", "bonded_neighbours_Å": {"Al1": "F4 1.63, F3 1.63, F2 1.63"}, "bader_charges_e": {"Al1": 2.6, "F4": -0.87}}, {"state": "the surface without its Al atom and 3 F, with its other metal atoms free to change sites", "formula": "Al₃₁F₉₃", "other_starts_relaxed_by_dft_lie_higher_by_eV": [0.0, 0.1], "bonded_neighbours_Å": {"F88": "Al30 1.76, Al21 1.79", "F85": "Al16 1.80, Al30 1.84", "Al30": "F113 1.63, F88 1.76, F73 1.78, F85 1.84, F83 1.87", "F100": "Al24 1.64", "Al27": "F111 1.62, F108 1.68, F109 1.72, F107 1.72"}, "gap_eV": {"r²SCAN+rVV10": 6.77, "HSE06-D3(BJ)": 8.18}, "dipole_e_Å": 0.13}]}, "run_times": ["r²SCAN+rVV10 relaxation in our DFT code, with the learned potential PET-MAD choosing the steps, 16 runs (124 to 167 atoms): 43 to 246 s each on 16 vCPUs (AMD EPYC, Intel Xeon).", "r²SCAN+rVV10 single point in our DFT code, with a search for lower electronic states, 16 runs (124 to 167 atoms): 50 to 353 s each on 16 vCPUs (AMD EPYC, Intel Xeon).", "search for low forms with the learned potential PET-MAD and D3(BJ), 9 runs (124 to 167 atoms): 1,359 to 7,271 s each on 16 vCPUs (AMD EPYC, Intel Xeon).", "search for low forms with the learned potential PET-MAD and D3(BJ) (128 atoms): 2,065 s on 32 vCPUs (Intel Xeon).", "rev-vdW-DF2 single point in our DFT code, with a search for lower electronic states, 5 runs (124 to 167 atoms): 34 to 90 s each on 16 vCPUs (AMD EPYC, Intel Xeon).", "RPBE single point in our DFT code, with a search for lower electronic states, 5 runs (124 to 167 atoms): 24 to 78 s each on 16 vCPUs (AMD EPYC, Intel Xeon).", "HSE06-D3(BJ) single point in our DFT code, with a search for lower electronic states, 4 runs (124 to 154 atoms): 11 to 15 s each on one H200.", "ωB97M-V single point in our DFT code, with a search for lower electronic states, 4 runs (124 to 154 atoms): 23 to 42 s each on one H200.", "HSE06-D3(BJ) single point in our DFT code, with a search for lower electronic states (167 atoms): 328 s on 16 vCPUs (AMD EPYC).", "ωB97M-V single point in our DFT code, with a search for lower electronic states (167 atoms): 916 s on 16 vCPUs (AMD EPYC).", "search for a molecule's low forms with the learned potential OrbMol-v2, 4 runs (2 to 43 atoms): 16 to 205 s each on 8 vCPUs (AMD EPYC, Intel Xeon).", "r²SCAN+rVV10 relaxation of a molecule in our DFT code, with the learned potential OrbMol-v2 choosing the steps, 4 runs (2 to 43 atoms): 12 to 61 s each on 16 vCPUs (AMD EPYC).", "r²SCAN+rVV10 single point of a molecule in our DFT code, with a search for lower electronic states, 2 runs (15 to 43 atoms): 29 to 72 s each on 16 vCPUs (AMD EPYC).", "rev-vdW-DF2 single point of a molecule in our DFT code, with a search for lower electronic states, 2 runs (15 to 43 atoms): 20 to 44 s each on 16 vCPUs (AMD EPYC).", "RPBE single point of a molecule in our DFT code, with a search for lower electronic states, 2 runs (15 to 43 atoms): 13 to 28 s each on 16 vCPUs (AMD EPYC).", "HSE06-D3(BJ) single point of a molecule in our DFT code, with a search for lower electronic states, 2 runs (15 to 43 atoms): 19 to 20 s each on one H200.", "ωB97M-V single point of a molecule in our DFT code, with a search for lower electronic states, 2 runs (15 to 43 atoms): 22 to 32 s each on one H200.", "r²SCAN+rVV10 single point of a molecule in our DFT code, with a search for lower electronic states, 2 runs (2 to 4 atoms): 29 to 32 s each on 8 vCPUs (AMD EPYC).", "rev-vdW-DF2 single point of a molecule in our DFT code, with a search for lower electronic states, 2 runs (2 to 4 atoms): 18 s each on 8 vCPUs (AMD EPYC).", "RPBE single point of a molecule in our DFT code, with a search for lower electronic states, 2 runs (2 to 4 atoms): 9 to 10 s each on 8 vCPUs (AMD EPYC).", "HSE06-D3(BJ) single point of a molecule in our DFT code, with a search for lower electronic states, 2 runs (2 to 4 atoms): 19 to 20 s each on 8 vCPUs (AMD EPYC).", "ωB97M-V single point of a molecule in our DFT code, with a search for lower electronic states, 2 runs (2 to 4 atoms): 63 to 66 s each on 8 vCPUs (AMD EPYC).", "r²SCAN+rVV10 single point of the bulk crystal in our DFT code, with a search for lower electronic states (8 atoms): 4 s on 16 vCPUs (AMD EPYC).", "rev-vdW-DF2 single point of the bulk crystal in our DFT code, with a search for lower electronic states (8 atoms): 4 s on 16 vCPUs (AMD EPYC).", "RPBE single point of the bulk crystal in our DFT code, with a search for lower electronic states (8 atoms): 3 s on 16 vCPUs (AMD EPYC).", "HSE06-D3(BJ) single point of the bulk crystal in our DFT code, with a search for lower electronic states (8 atoms): 42 s on 16 vCPUs (AMD EPYC).", "ωB97M-V single point of the bulk crystal in our DFT code, with a search for lower electronic states (8 atoms): 23 s on one H200."]}